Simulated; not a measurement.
{"guest": "Cl", "face": "CoSi(100)", "about": "Cl in place of Si, from the face inwards. That bears on whether it gathers at the face of a growing film of CoSi, or is buried in it. The face was cut from the crystal with a = 4.42 Å, with Co and Si outermost. In r²SCAN+rVV10 a thinner clean slab has a lower magnetic state, which isn't used.", "method": "Plane-wave PAW DFT in VASP 6.6.1, with its usual datasets at 450 eV. rev-vdW-DF2 made the structures, from the proposals of the learned potential PET-MAD. RPBE, BEEF-vdW and r²SCAN+rVV10 are single points on those, with all lengths scaled to each one's own lattice. The face is an ideal one, in a small cell with no other defect, and energies are electronic unless they say otherwise. The slab is Co40Si40, 9.7 Å thick with its lowest 24 atoms held, in a cell of 0.78 nm² by 23.3 Å. Its k-mesh is 3×3 for structures and 4×4 shifted for energies, which are extrapolated from a Gaussian smearing of 0.2 eV, and have a dipole correction. The slab's runs have no spin, and each state was tested for a magnet from one start in rev-vdW-DF2. Against rev-vdW-DF2's, lengths are +0.9% in RPBE, +0.3% in BEEF-vdW, -0.9% in r²SCAN+rVV10. The guest is counted from HCl less ½ H2, in the gas, and the atom that it replaces from solid Si, which needn't be in equilibrium with this compound.", "search": "One Si atom was replaced in each of 4 of its planes. At each site, PET-MAD relaxed 32 starts up to 1.5 Å off the site, and DFT the lowest one or two that stayed within 2.4 Å of it and left the other atoms on theirs. Any structure in which whole planes of the film had slid was set aside, even if lower, since these values are for the unfaulted film. The guest may be lower between the atoms, on top of the face, or where a neighbour has filled the site, none of which is sought here, and nor is any barrier.", "known_errors": ["Our check against measurements, mostly quoted ones, had only lone atoms in pure metals, with no halogen and only two on a lattice site. It added the interstitials' zero-point energies. For the deepest H's energy against the enthalpy of solution in the bulk, in 14 cases (H), rev-vdW-DF2 was off by a mean 0.11 eV (24% of their mean size), and by 21% in the changes between them, which met our mark. The first figure is 42% in RPBE, 52% in BEEF-vdW and 23% in r²SCAN+rVV10. For the face's state against the deepest, beside the enthalpy of segregation, in 15 cases (C, S, Si and H), rev-vdW-DF2 was off by a mean 0.29 eV (23% of their mean size), and by 56% in the changes between them, which missed our mark. The first figure is 25% in RPBE, 25% in BEEF-vdW and 30% in r²SCAN+rVV10. Those on a lattice site were off by 0.70 eV (50%) and 0.75 eV (79%), against measurements that we had marked beforehand as weak.", "In random samples, the differences between a case's states and tops moved by a mean 0.01 eV (1% of their mean size) and at most 0.10 eV, in 174 cases, with two more k-points each way in rev-vdW-DF2. Lone atoms' formation energies then moved by a mean 0.01 eV (1% of their mean size) and at most 0.14 eV, in 171 cases. The Bader charges' grid wasn't tested.", "Our DFT code, a second code with its own datasets, differed on the energies between states and tops by a mean 0.02 eV (1% of their mean size) and at most 0.14 eV, in 122 cases, and in r²SCAN+rVV10 by a mean 0.02 eV (1% of their mean size) and at most 0.15 eV, in 122 cases. It didn't repeat the formation energies.", "On lattice sites, a larger slab moved those differences in rev-vdW-DF2 by a mean 0.11 eV (13% of their mean size) and at most 0.53 eV, in 18 cases, and the formation energies by a mean 0.09 eV (5% of their mean size) and at most 0.59 eV, in 20 cases.", "Between the atoms, a larger slab moved those differences in rev-vdW-DF2 by a mean 0.08 eV (4% of their mean size) and at most 0.37 eV, in 9 cases, and the formation energies by a mean 0.05 eV (4% of their mean size) and at most 0.20 eV, in 9 cases.", "With three times the starts, on the same potential, 1 of 119 states and 1 of 15 tops were new or over 0.05 eV lower."], "sites": [{"site_under_the_outermost_atoms_Å": 0.0, "the_guest_lies": "beside or over the vacancy, rather than in it", "formation_energy_eV": {"rev-vdW-DF2": 0.39, "RPBE": 0.84, "BEEF-vdW": 0.51, "r²SCAN+rVV10": 0.47, "range": "0.45 eV, 81% of their mean size", "signs": "agree"}, "energy_over_that_at_4.4_Å_eV": {"rev-vdW-DF2": -4.38, "RPBE": -4.61, "BEEF-vdW": -4.71, "r²SCAN+rVV10": -5.01, "range": "0.63 eV, 13% of their mean size", "signs": "agree"}, "in_rev-vdW-DF2": {"move_off_the_site_Å": 1.43, "height_over_the_clean_face's_outermost_atoms_Å": 1.05, "nearest_neighbours_Å": {"Co": [2.24, 2.36, 2.55]}, "bader_charge_e": -0.5, "largest_move_of_a_film_atom_Å": 0.1, "it_and_its_neighbours_Å": "Cl 0.00 0.00 1.05; Co -1.24 -0.10 -0.81; Co 0.13 2.10 -0.01; Co 0.11 -2.29 -0.06"}}, {"site_under_the_outermost_atoms_Å": 0.6, "the_guest_lies": "beside or over the vacancy, rather than in it", "formation_energy_eV": {"rev-vdW-DF2": 1.19, "RPBE": 1.58, "BEEF-vdW": 1.3, "r²SCAN+rVV10": 1.31, "range": "0.39 eV, 29% of their mean size", "signs": "agree"}, "energy_over_that_at_4.4_Å_eV": {"rev-vdW-DF2": -3.57, "RPBE": -3.88, "BEEF-vdW": -3.92, "r²SCAN+rVV10": -4.18, "range": "0.61 eV, 16% of their mean size", "signs": "agree"}, "in_rev-vdW-DF2": {"move_off_the_site_Å": 2.02, "height_over_the_clean_face's_outermost_atoms_Å": 1.16, "nearest_neighbours_Å": {"Co": [2.22, 2.52]}, "bader_charge_e": -0.52, "largest_move_of_a_film_atom_Å": 0.12, "it_and_its_neighbours_Å": "Cl 0.00 0.00 1.16; Co 1.75 -0.70 -0.02; Co 0.32 1.53 -0.82"}}, {"site_under_the_outermost_atoms_Å": 3.0, "the_guest_lies": "in the site", "formation_energy_eV": {"rev-vdW-DF2": 4.42, "RPBE": 5.15, "BEEF-vdW": 4.93, "r²SCAN+rVV10": 5.09, "range": "0.73 eV, 15% of their mean size", "signs": "agree"}, "energy_over_that_at_4.4_Å_eV": {"rev-vdW-DF2": -0.35, "RPBE": -0.31, "BEEF-vdW": -0.29, "r²SCAN+rVV10": -0.39, "range": "0.10 eV, 30% of their mean size", "signs": "agree"}, "in_rev-vdW-DF2": {"move_off_the_site_Å": 0.35, "height_over_the_clean_face's_outermost_atoms_Å": -2.68, "nearest_neighbours_Å": {"Co": [2.14, 2.15, 2.31, 2.42, 2.54]}, "bader_charge_e": -0.51, "largest_move_of_a_film_atom_Å": 0.47, "it_and_its_neighbours_Å": "Cl 0.00 0.00 -2.68; Co -2.05 0.02 -2.09; Co 0.16 0.95 -0.76; Co -0.73 2.17 -2.99; Co -0.71 -2.29 -3.05; Co 2.48 -0.03 -2.12"}}, {"site_under_the_outermost_atoms_Å": 4.4, "the_guest_lies": "in the site", "formation_energy_eV": {"rev-vdW-DF2": 4.76, "RPBE": 5.46, "BEEF-vdW": 5.22, "r²SCAN+rVV10": 5.48, "range": "0.72 eV, 14% of their mean size", "signs": "agree"}, "in_rev-vdW-DF2": {"move_off_the_site_Å": 0.21, "height_over_the_clean_face's_outermost_atoms_Å": -4.45, "nearest_neighbours_Å": {"Co": [2.19, 2.2, 2.25, 2.45, 2.56, 2.59]}, "bader_charge_e": -0.51, "largest_move_of_a_film_atom_Å": 0.16, "it_and_its_neighbours_Å": "Cl 0.00 0.00 -4.45; Co -0.76 -2.05 -4.34; Co -2.04 0.18 -5.25; Co 0.19 -0.76 -6.56; Co 0.19 -0.69 -2.11; Co -0.73 2.46 -4.32; Co 2.46 0.20 -5.24"}}], "doubts": ["Some of these results are doubtful; see the notes after them."], "notes_on_the_results": {"doubts": ["The clean slab may be a magnet, as its test with spin gave no usable energy.", "The state at 4.4 Å may be a magnet, as its test with spin gave no usable energy."]}, "run_times": ["rev-vdW-DF2 single points on a crystal at several volumes in VASP, 2 runs (2 to 8 atoms): 395 to 525 s each on 16 vCPUs (AMD EPYC).", "RPBE single points on a crystal at several volumes in VASP, 2 runs (2 to 8 atoms): 23 to 93 s each on 16 vCPUs (AMD EPYC).", "BEEF-vdW single points on a crystal at several volumes in VASP, 2 runs (2 to 8 atoms): 395 to 598 s each on 16 vCPUs (AMD EPYC).", "r²SCAN+rVV10 single points on a crystal at several volumes in VASP, 2 runs (2 to 8 atoms): 354 to 367 s each on 16 vCPUs (AMD EPYC).", "a search with the learned potential PET-MAD, 5 runs (80 atoms): 51 to 114 s each on 16 vCPUs (AMD EPYC, Intel Xeon).", "rev-vdW-DF2 relaxation of a slab in VASP, with the learned potential PET-MAD choosing the steps, 7 runs (80 atoms): 978 to 1,493 s each on 16 vCPUs (AMD EPYC, Intel Xeon).", "rev-vdW-DF2 single point on a slab in VASP, with Bader's charges by critic2, 5 runs (80 atoms): 554 to 2,037 s each on 16 vCPUs (AMD EPYC).", "RPBE, BEEF-vdW and r²SCAN+rVV10 single points on a slab in VASP, 5 runs (80 atoms): 2,099 to 4,447 s each on 16 vCPUs (AMD EPYC).", "rev-vdW-DF2 test for spin in VASP, 5 runs (80 atoms): 3,325 to 13,528 s each on 16 vCPUs (AMD EPYC).", "rev-vdW-DF2 relaxation of a molecule, and its single points in four functionals, in VASP, 2 runs (2 atoms): 132 to 182 s each on 16 vCPUs (AMD EPYC)."]}